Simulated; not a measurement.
{"formula": "La4As2PTe", "space_group": "P2/m", "property": "optical response and colour of a metal", "method": {"name": "r²SCAN+rVV10", "program": "dft", "known_error": "In our tests on 21 metals, its reflectance near 633 nm missed the measured one by 4 percentage points in the median, but by 19 to 28 in copper, TiN and AuAl₂, and in an earlier test by 38 in VN."}, "notes": ["The spectrum is that of independent particles, without local fields or spin–orbit coupling. The free electrons' damping isn't calculated, but taken as 0.1 eV. The transitions between bands are smeared by 0.1 eV, and their lifetimes, which would smooth peaks and dips, are left out.", "A reflectance is a flat surface's at normal incidence, and the colour is that of its mirror reflection in daylight. They and ε are means over polarisations. The film is free-standing and has that mean ε, and the sunlight is AM1.5G. The sphere is far smaller than the wavelength, and a value for a range is a mean over photon energy.", "r²SCAN+rVV10 misplaces the f levels of La, so the transitions from or to them are unreliable.", "The lowest plasmon is taken as the first energy at which ε₁ rises through zero with an ε₂ under 2, or under 5 if that zero is sharp. The strongest peak of energy loss can lie far higher."], "structure": {"cell": {"a": 7.597, "b": 4.382, "c": 7.631, "beta": 109.25}, "sites": [["La", "2m", 0.247, 0, 0.7608], ["La", "2n", 0.2374, 0.5, 0.233], ["As", "1a", 0, 0, 0], ["As", "1f", 0, 0.5, 0.5], ["P", "1e", 0.5, 0.5, 0], ["Te", "1g", 0.5, 0, 0.5]], "relaxed_in": "r²SCAN+rVV10", "starting_structure": "a calculated one from the Alexandria database"}, "values": {"unscreened_plasma_energy_of_free_electrons_eV": 3.25, "least_unscreened_plasma_energy_over_polarisations_eV": 3.17, "polarisation_of_plasmon_and_onset": "none, as they are those of the mean ε", "lowest_plasmon_eV": 1.0, "interband_onset_eV": null, "width_of_clear_window_above_plasmon_eV": 0.35, "reflectance_percent": {"450 nm": 32, "550 nm": 31, "633 nm": 31, "650 nm": 31}, "permittivity_at_633_nm": {"ε1": 9.3, "ε2": 6.2}, "interband_ε2": {"0.5 eV": 2.8, "0.75 eV": 0.51, "1 eV": 0.25, "1.25 eV": 0.62, "1.5 eV": 2.0, "2 eV": 6.2, "3 eV": 7.6, "5 eV": 7.7}, "colour_CIELAB": {"L*": 62, "a*": 1, "b*": -2, "C*": 2}, "sunlight_absorbed_by_an_opaque_piece_percent": 67, "daylight_through_a_10_nm_film_percent": 49, "width_of_hyperbolic_range_eV": 0.0, "absorption_of_a_small_sphere_in_water_um2_per_um3": {"400 to 700 nm": 9.6, "700 to 1350 nm": 4.9}, "mean_interband_ε2_from_800_to_2500_nm": 0.9}, "ground_state": {"method": "r²SCAN+rVV10", "program": "dft", "energy_above_hull_meV_per_atom": 26, "magnetic_order": "none"}, "notes_on_the_results": {"notes": ["The free electrons' plasma energy is 3.25 eV (3.3 along b, 3.2 at 39° from a and 3.2 at 20° from c). With the transitions between bands, the lowest plasmon lies at 1.00 eV, where the mean ε₁ rises through zero and ε₂, with the free electrons' part, is 1.3.", "Up to 8 eV, the mean ε₂ of the transitions between bands has local peaks of 10 at 4.1 eV and 9.8 at 5.9 eV. It is already over 1 at 0.3 eV, the lowest energy that is looked at, so no onset is given. But it falls under 1 higher up. Counting only energies below 5 eV, it stays there longest from 0.65 eV, and that stretch ends at 1.35 eV. It stays under 1 from the plasmon up to 1.35 eV, which is a clear window of 0.35 eV.", "Between 0.5 and 5 eV, a small sphere of it in water absorbs with its most prominent peak at 0.88 eV, where its cross-section for each volume is 49 μm² per μm³ and ε is −3.7 + 1.7i for the polarisation that absorbs most. The sphere's plasmon needs ε₁ near −3.5 and a small ε₂.", "From 5.92 eV to 6.06 eV, ε₁ is negative for one polarisation and positive for another. But to count as hyperbolic it has to be larger in size than ε₂ in both, and no such range is 0.05 eV wide. Within that stretch it comes nearest at 5.97 eV, where ε is −0.59 + 10i at 7° from c and 0.63 + 9.5i along b."]}, "run_times": {"this_property": ["r²SCAN+rVV10 single point with independent-particle optics (8 atoms, 250 k-points, 162 bands, k·p interpolation between the k-points): 42 s on 16 vCPUs (AMD EPYC)."]}}